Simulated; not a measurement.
{"formula": "Al2Mo3O12", "space_group": "Pbcn", "property": "core-level binding energy in X-ray photoemission", "of": {"line": "O 1s"}, "method": {"name": "HSE06 without the valence electrons' spin–orbit coupling, with a core electron taken out of one atom in a supercell of 68 atoms, and the valence electrons relaxed (ΔSCF)", "program": "dft", "known_error": "In our tests without moments, this calculation in HSE06 missed 25 measured lines of B to Ti by 0.45 eV on average, mostly on the low side."}, "notes": ["The hole leaves the supercell charged. The DFT code adds 0.64 eV for its periodic images, with the electrons' permittivity of 3.0 to 3.1 that it gives in r²SCAN.", "Counted from the valence band's top, an energy tells as much of that top as of the atom's charge, and a spectrum that is counted from the Fermi level would lie higher.", "The sites of O are numbered as the structure lists them, and a value without a site is the mean over its atoms.", "The energies are the calculation's own, with no measured line to set their scale. In the supercell, the DFT code's search for a lower state of the electrons was off. Satellites, vibrations and surfaces are left out.", "The remaining notes are on the crystal's structure and ground state.", "In a wide-gap oxide of Ti, V, Nb, Ta, Mo or W, the gap in r²SCAN is typically 0 to 15% below the measured edge of absorption, by our tests."], "values": {"binding_energy_from_the_valence_band_top_eV": 526.97, "binding_energy_from_the_valence_band_top_by_site_eV": {"O1": 527.03, "O2": 527.04, "O3": 526.99, "O4": 526.92, "O5": 526.92, "O6": 526.88}, "counted_from": "the valence band's top"}, "structure": {"cell": {"a": 12.54, "b": 9.047, "c": 9.129}, "sites": [["Al", "8d", 0.1195, 0.2502, 0.0356], ["Mo", "4c", 0, 0.5242, 0.25], ["Mo", "8d", 0.1452, 0.1019, 0.3799], ["O", "8d", 0.0207, 0.1795, 0.4239], ["O", "8d", 0.0628, 0.3652, 0.8826], ["O", "8d", 0.0965, 0.4101, 0.1667], ["O", "8d", 0.1401, 0.0907, 0.9069], ["O", "8d", 0.1723, 0.1365, 0.1935], ["O", "8d", 0.2439, 0.1802, 0.4929]], "relaxed_in": "r²SCAN", "starting_structure": "a calculated one from the Materials Project"}, "ground_state": {"method": "r²SCAN", "program": "dft", "energy_above_hull_meV_per_atom": 0, "magnetic_order": "none"}, "notes_on_the_results": {"notes": ["The same calculation in plain r²SCAN gives a mean of 528.37 eV. Part of that difference is the core's own, and alike in all of the element's crystals."]}, "run_times": {"this_property": ["HSE06 single point (68 atoms, 4 k-points): 4.2 min on 16 vCPUs (AMD EPYC).", "r²SCAN DFPT permittivity and Born charges with their ground state (68 atoms, 8 k-points): 6.6 min on 16 vCPUs (AMD EPYC).", "pydefect, image-charge correction: 1 s on 4 vCPUs (Intel Xeon).", "HSE06 ΔSCF core-level binding energy from a ground state and a spin-polarised core-hole run, 6 runs (68 atoms, 4 k-points): 9.9 to 14 min each on 32 vCPUs (AMD EPYC), summing to 73 min.", "r²SCAN single point (68 atoms, 4 k-points): 21 s on 4 vCPUs (AMD EPYC).", "r²SCAN ΔSCF core-level binding energy from a ground state and a spin-polarised core-hole run, 6 runs (68 atoms, 4 k-points): 35 to 85 s each on 16 vCPUs, summing to 5.1 min.", "Together these used 43 vCPU-hours."]}}